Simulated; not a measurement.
{"formula": "Sc6Zn3Ga", "space_group": "P2_1/m", "property": "plasma frequency and Fermi velocity", "method": {"name": "r²SCAN", "program": "The DFT code and BoltzTraP2 26.3.1", "known_error": "In our tests on 28 metals, its plasma frequencies missed the measured ones by 13% in the median and were mostly too high, most of all in the magnets Fe and FeSn, at 1.7 and 2.6 times the measured."}, "notes": ["BoltzTraP2 interpolated the bands from 1098 irreducible k-points. The sums over the Fermi surface are at 300 K, without spin–orbit coupling. The plasma frequency is Drude's, unscreened. All electrons are taken to have one mean free path λ, which isn't calculated. Correlations that make electrons heavier are left out."], "values": {"plasma_frequency_eV": 1.59, "rms_fermi_velocity_1e5_m_per_s": 1.53, "resistivity_times_mean_free_path_1e-16_ohm_m2": 32.9, "lowest_plasma_frequency_eV": 1.5, "highest_plasma_frequency_eV": 1.7, "resistivity_times_mean_free_path_along_best_axis_1e-16_ohm_m2": 29.7, "resistivity_times_mean_free_path_along_worst_axis_1e-16_ohm_m2": 36.4}, "structure": {"cell": {"a": 8.401, "b": 4.694, "c": 10.434, "beta": 106.74}, "sites": [["Sc", "2e", 0.0294, 0.25, 0.4063], ["Sc", "2e", 0.2562, 0.25, 0.9996], ["Sc", "2e", 0.3707, 0.25, 0.3292], ["Sc", "2e", 0.3821, 0.25, 0.6151], ["Sc", "2e", 0.6623, 0.25, 0.1802], ["Sc", "2e", 0.8532, 0.25, 0.828], ["Zn", "2e", 0.1154, 0.25, 0.7192], ["Zn", "2e", 0.7274, 0.25, 0.5322], ["Zn", "2e", 0.9745, 0.25, 0.1232], ["Ga", "2e", 0.5487, 0.25, 0.8829]], "relaxed_in": "r²SCAN", "starting_structure": "a calculated one from the Alexandria database"}, "ground_state": {"method": "r²SCAN", "program": "dft", "energy_above_hull_meV_per_atom": 58, "magnetic_order": "none"}, "notes_on_the_results": {"notes": ["The plasma frequency is 1.70 eV at 11° from [10−1], 1.58 along b and 1.50 at 2° from [101], with a root mean square of 1.59. On their own k-mesh, these sums have 0.81 states per eV and atom at the Fermi level.", "The resistivity times λ is 29.7 × 10⁻¹⁶ Ω m² at 12° from [10−1], 33.1 along b and 36.4 along [101], with a harmonic mean of 32.9."]}, "run_times": {"this_property": ["r²SCAN single point with band energies, 7 runs (20 atoms, 120 k-points): from 39 s (bands at 63 k-points) to 2.9 min (bands at 1,098 k-points) on 16 vCPUs (Intel Xeon), summing to 9.1 min.", "BoltzTraP2, band interpolation and Boltzmann transport, 4 runs (20 atoms, 12 bands): from 3 s (63 irreducible k-points) to 7 s (1,098 irreducible k-points) on 4 vCPUs (AMD EPYC), summing to 19 s.", "Together these used 2.4 vCPU-hours."]}}